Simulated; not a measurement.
{"formula": "Cu2ZnGeTe4", "space_group": "I-4", "property": "point defect", "of": {"defect": "N on Te's site"}, "method": {"name": "HSE06 supercell at one k-point, with the atoms held where r²SCAN+rVV10 left them after a search in PBEsol, and corrected for its size", "program": "VASP 6.6.1, with our DFT code for the band gap and the permittivities, and pydefect 0.10.1 for the correction", "known_error": "Only two deep acceptors' levels were checked, which were 0.06 and 0.13 eV deeper than measured; those tests had no host whose gap r²SCAN closes."}, "notes": ["A shallow level's depth isn't the hybrid's own, since the model takes its mass and permittivity from the study in r²SCAN.", "The remaining notes are on the crystal's structure and ground state.", "r²SCAN+rVV10 puts Cu's and Ag's filled d levels too high, so such a compound's gap is typically 0.6 to 1.1 eV too narrow, and can close."], "caution": "Some of these results are doubtful; see the notes after them.", "values": {"host_band_gap_eV": 0.55, "stable_charges": [0, -1], "transition_levels": [{"charges": "0/-1", "above_valence_band_eV": 0.02, "below_conduction_band_eV": 0.53, "kind": "shallow acceptor"}]}, "structure": {"cell": {"a": 5.991, "c": 11.923}, "sites": [["Cu", "2a", 0, 0, 0], ["Cu", "2c", 0, 0.5, 0.25], ["Zn", "2b", 0, 0, 0.5], ["Ge", "2d", 0, 0.5, 0.75], ["Te", "8g", 0.239, 0.2491, 0.1236]], "relaxed_in": "r²SCAN+rVV10", "starting_structure": "a calculated one from the Materials Project"}, "ground_state": {"method": "r²SCAN+rVV10", "program": "our DFT code", "energy_above_hull_meV_per_atom": 11, "magnetic_order": "none"}, "notes_on_the_results": {"notes": ["Charges from +1 to −1 were calculated, in a supercell of 48 atoms whose images lie 11.2 Å apart. There, at one mean-value k-point, away from Γ, VASP relaxed six defect structures with PBEsol, and then, with r²SCAN+rVV10, the best at each charge that the defect held. A relaxation stops, often at its first step in the second functional, once it is predicted to gain under 4 meV more in the first or 8 meV in the second, and that gain is counted. One that runs out of steps may have up to 50 meV left. The size correction (after Kumagai and Oba) uses a static permittivity of 14.5 to 14.8 by axis, from our DFT code's perturbation theory with r²SCAN. That functional gives this crystal a direct gap of only 0.22 eV, so the permittivity is a rough one, from a coarse k-mesh that avoids the points of high symmetry.", "VASP then ran HSE06 on two of the defect's structures and on the perfect cell, with the atoms held. Those are the states that were stable in r²SCAN or might become so, and the hybrid hasn't tested any other charge. The valence-band top is the perfect cell's highest level, moved by r²SCAN's step from its k-point to the true top, and the gap of 0.5 eV is HSE06's by our DFT code. Spin–orbit coupling is left out, and may narrow that gap by up to a few tenths of an eV.", "As the Fermi level rises through the gap, the defect's charge goes from 0 to −1. (0/−1) is shallow: no deeper state of its hole was found, and a hydrogen-like model with a calculated band mass of 0.33 free-electron masses binds it by roughly 0.021 eV. No positive state was found to be stable in the gap.", "Counting from the valence-band top, the study from r²SCAN+rVV10's energies, in the same gap, has (0/−1) shallow, about 0.021 eV from the valence-band top by a hydrogen-like model.", "At a charge of −1, it has 1 Ge at 1.87 Å, 2 Cu at 1.97 Å and 1 Zn at 1.99 Å, where Te had 2 Cu at 2.54 to 2.57 Å, 1 Zn at 2.62 Å and 1 Ge at 2.64 Å, and lies 0.3 Å off the site, and 2 Cu atoms have moved 0.7 Å towards the defect's site.", "In HSE06 some of the charge is in a band at a charge of 0, so that state is left out.", "At a charge of −1, HSE06 leaves a force of 0.7 eV/Å, net of any in the perfect cell, on an atom, so that state might gain up to some tenths of an eV by relaxing.", "These further numbers aren't settled. A state at a charge of 0 isn't counted, since some of the charge is in a band. If it is counted, then by HSE06's own states, at 0 and −1, (0/−1) lies 0.02 eV inside the valence band. The energy of so spread a hole depends on the cell. At its one k-point, the perfect crystal's highest filled level lies 0.17 eV below the valence-band top, and the hole gains up to 0.10 eV by exchange with itself.", "With so narrow a gap in r²SCAN the bands are far from parabolic, so the band mass is rough, and so is a shallow level's depth. Only the nearest neighbours are listed, so longer bonds may be left out.", "In r²SCAN+rVV10 the crystal's bands meet or nearly do, so its step to the valence-band top is rough."]}, "run_times": {"this_property": ["Our DFT code, r²SCAN single point, 2 runs (8 atoms): 10 s (4×4×4 k-mesh) and 24 s (432 k-points) on 4 vCPUs (AMD EPYC).", "Our DFT code, r²SCAN single point with band energies (8 atoms, 200 k-points, bands at 162 k-points): 18 s on 16 vCPUs (AMD EPYC).", "Our DFT code, r²SCAN single point with band energies, 3 runs (8 atoms): from 11 s (5×5×5 k-mesh, bands at 4 k-points) to 15 s (200 k-points, bands at 3 k-points) on 4 vCPUs (AMD EPYC), summing to 41 s.", "Our DFT code, HSE06 single point with band energies, 2 runs (8 atoms, 75 k-points, bands at 3 k-points): 68 to 72 s each on 16 vCPUs (AMD EPYC).", "Our DFT code, HSE06 single point (8 atoms, 75 k-points): 43 s on 16 vCPUs (AMD EPYC).", "Our DFT code, r²SCAN DFPT permittivity and Born charges with their ground state (8 atoms, 4×4×4 k-mesh): 3.2 min on 16 vCPUs (AMD EPYC).", "Our DFT code, r²SCAN DFPT Γ-point phonons with their ground state (8 atoms, 4×4×4 k-mesh): 11 min on 16 vCPUs (AMD EPYC).", "pydefect, finite-size charge corrections, 6 runs: 2 s each on 4 vCPUs (AMD EPYC), summing to 12 s.", "Its runs, timed or not, include those on the perfect crystal, and the semilocal search for the defect's structures."]}}